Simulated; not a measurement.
{"formula": "ZnMn4S8", "space_group": "R-3m", "property": "relaxed structure and formation energy", "method": {"name": "r²SCAN", "program": "dft", "known_error": "On magnetic metals in our tests, it missed measured formation enthalpies by 0.08 eV per atom and volumes by 2% on average. Its competing phases and elements may have used any of our builds. Put on one zero, their energies agreed within 0.13 meV per atom in nine of ten, but about one magnetic run in fifty ended in another state."}, "notes": ["A learned potential took the relaxation's first steps, and DFT finished it. No distortion of lower symmetry was looked for, except any that an order of spins or orbitals brings, so the crystal may be unstable against one.", "The hull is built from a list of measured and predicted phases of these elements, in the same method. Most of those were relaxed by a learned potential and then loosely by DFT, which in a few left the potential's cell as it was.", "In our tests the cohesive energies of 22 transition metals missed by 0.4 eV per atom on average, and a compound carries its elements' errors in proportion.", "The states at the Fermi level are averaged over about 0.1 eV.", "A label such as Mn1 counts that element's sites, in the structure's order.", "The formation energy is relative to hcp Zn, antiferromagnetic δ-Mn (lower in r²SCAN than its usual form) and orthorhombic S₈.", "The relaxed crystal is itself among the listed phases, one from the Materials Project.", "Without a U, r²SCAN can turn an insulating sulfide or selenide with moments into a metal, as r²SCAN did GaV₄S₈ in our tests, though most such metals had no gap in HSE06 either.", "r²SCAN can give a metal moments that are too large, or that the real one lacks, and can choose the wrong order."], "caution": "Some of these results are doubtful; see the notes after them.", "structure": {"cell": {"a": 6.906, "c": 17.783}, "sites": [["Zn", "3a", 0, 0, 0], ["Mn", "3b", 0, 0, 0.5], ["Mn", "9e", 0.5, 0, 0], ["S", "6c", 0, 0, 0.2612], ["S", "18h", 0.1596, 0.8404, 0.5924]], "relaxed_in": "r²SCAN", "before_relaxation": {"source": "a calculated one from the Materials Project", "space_group": "R-3m", "cell": {"a": 6.907, "c": 17.337}, "sites": [["Zn", "3a", 0, 0, 0], ["Mn", "3b", 0, 0, 0.5], ["Mn", "9e", 0.5, 0, 0], ["S", "6c", 0, 0, 0.26], ["S", "18h", 0.158, 0.842, 0.5898]]}}, "values": {"formation_energy_eV_per_atom": -0.797, "energy_above_hull_meV_per_atom": 68, "cohesive_energy_eV_per_atom": 3.72, "band_gap_eV": 0.0, "states_at_fermi_level_per_eV_per_atom": 0.14, "unenhanced_sommerfeld_coefficient_mJ_per_K2_per_mol_of_atoms": 0.32, "density_g_per_cm3": 3.67, "volume_Å3_per_atom": 18.83, "magnetic_order": "ferrimagnetic", "kind_of_order_is_decided_in_this_method": true, "net_moment_μB_per_formula_unit": 4.24, "dimensions_of_bonding": 3, "is_polar": false, "nearest_neighbours_Å": {"Mn–S": 2.36, "Zn–S": 2.46}, "neighbours": {"Zn": "6 S at 2.46 Å [ZnS₆ octahedron, angles 86 to 94°]", "Mn1": "6 S at 2.52 Å [MnS₆ octahedron, angles 82 to 98°]", "Mn2": "6 S (4 at 2.36 and 2 at 2.37 Å) [MnS₆ octahedron, angles 86 to 94°]", "S1": "3 Mn at 2.37 Å", "S2": "3 Mn (2 at 2.36 and 1 at 2.52 Å) and 1 Zn at 2.46 Å"}, "shortest_distances_of_other_pairs_Å": {"Zn–Mn": 3.45, "Mn–Mn": 3.45}, "lowest_mixture_of_other_formulas": [{"formula": "MnS2", "space_group": "P-3m1", "share_of_atoms": 0.692, "formation_energy_eV_per_atom": -0.782, "structure_is_by_analogy": true}, {"formula": "MnS", "space_group": "F-43m", "share_of_atoms": 0.154, "formation_energy_eV_per_atom": -1.12, "structure_is_from": "the Materials Project"}, {"formula": "ZnS", "space_group": "F-43m", "share_of_atoms": 0.154, "formation_energy_eV_per_atom": -0.982, "structure_is_from": "the Materials Project"}], "energy_above_that_mixture_meV_per_atom": 68}, "notes_on_the_results": {"notes": ["Through its 6 S, Zn shares edges with 6 Mn, and corners with 6 Mn. Through its 6 S, Mn1 shares edges with 6 Mn, and corners with 6 Zn. Through its 6 S, Mn2 shares edges with 2 Zn and 6 Mn.", "Another structure of this formula, one from Alexandria in space group F-43m, lies 36 meV per atom below the crystal. That structure has a formation energy of −0.833 eV per atom and 18.7 Å³ per atom, and is listed with 13 atoms in its primitive cell. On its own mesh of k-points, that structure's gap is zero in r²SCAN (a full calculation may find another magnetic order, and a gap that differs by about 1 eV).", "The MnS in the mixture lies 45 meV per atom below its usual form, which is in space group Fm-3m (COD 9008675).", "The Mn ions lie on a symmetry axis and, by a rough count from the net moment, may have their d level partly filled, and no run started from a Jahn–Teller distortion that alternates from ion to ion. So r²SCAN could have missed a gap that needs such a distortion, or an order of the orbitals or charges."]}, "run_times": {"relaxation_and_ground_state": ["The learned potential PET-OMat, first guess at the structure, which DFT may not use (13 atoms): 8 s on 4 vCPUs (AMD EPYC).", "r²SCAN single point, 4 runs (13 atoms, spin-polarised): from 17 s to 24 s (both of those: 5×5×5 k-mesh, light settings) on 4 vCPUs (Intel Xeon), summing to 79 s.", "r²SCAN single point, 11 runs (spin-polarised): from 5 s (13 atoms, 5×5×5 k-mesh, light settings) to 35 s (26 atoms, 196 k-points) on 16 vCPUs, summing to 2.6 min.", "r²SCAN relaxation, 3 runs (spin-polarised): from 15 s (26 atoms, 49 k-points, 6 steps) to 21 s (13 atoms, 6×6×6 k-mesh, 6 steps) on 16 vCPUs, summing to 54 s.", "r²SCAN single point with band energies, 6 runs (13 atoms, 392 k-points, spin-polarised): from 11 s (bands at 17 k-points) to 33 s (bands at 360 k-points) on 16 vCPUs, summing to 1.8 min.", "Together these used 90 vCPU-minutes."]}}